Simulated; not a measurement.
{"formula": "Mn3Sn", "space_group": "P6_3/mmc", "property": "dilute substitutional solute", "of": {"solute": "Ag"}, "method": {"name": "r²SCAN supercell, relaxed in a fixed cell and corrected for its strain", "program": "dft", "known_error": "In pure non-magnetic metals, plain r²SCAN missed 22 measured heats of solution by 0.13 eV on average and up to 0.5, 32 changes of volume by 0.6 Å³ and up to 3.8, with transition metals' the worst, and 18 bindings with a vacancy by 0.07 eV and up to 0.2, and all three heats at saturation were 0.3 to 0.7 eV too high; no compound was checked; no magnet was checked in this functional."}, "notes": ["One atom of Ag took the place of one of Mn or Sn in an antiferromagnetic supercell of 64 atoms that repeats every 10.9 Å, and the atoms were relaxed in the fixed cell. Each of six unlike sites was calculated.", "No site between the atoms was calculated. Each relaxation kept its starting symmetry, so a lower form with less would have been missed. Zero-point motion and the entropy of vibrations are left out.", "The values leave out spin–orbit coupling.", "The remaining notes are on the crystal's structure and ground state.", "A real form can lie above another if it is made at high pressure or temperature. DFT can also misrank two forms, as r²SCAN puts rutile above anatase, and hcp Co above bcc.", "r²SCAN can give a metal moments that are too large, or that the real one lacks, and can choose the wrong order.", "r²SCAN's large moments on Mn made several metals' volumes over 5% too large in our tests."], "caution": "The crystal's structure or ground state is in some doubt; see the notes after the results.", "values": {"replaces": "Mn", "heat_of_solution_from_its_element_eV": 0.23, "chemical_potential_of_the_replaced_atom_for_that_heat_from_its_element_eV": 0.0, "heat_of_solution_at_saturation_eV": 0.32, "change_of_volume_Å3_per_solute_atom": 5.6}, "structure": {"cell": {"a": 5.744, "c": 4.621}, "sites": [["Mn", "6h", 0.8381, 0.6762, 0.25], ["Sn", "2c", "1/3", "2/3", 0.25]], "relaxed_in": "r²SCAN", "starting_structure": "a measured one from the Crystallography Open Database"}, "ground_state": {"method": "r²SCAN", "program": "dft", "energy_above_hull_meV_per_atom": 17, "magnetic_order": "antiferromagnetic"}, "notes_on_the_results": {"notes": ["Its heat of solution on Mn is 0.23 eV, counted from fcc Ag (space group Fm-3m). That is for the growth of the host that favours the solute most, with a chemical potential, counted from the element at 0 K, of 0.00 eV for Mn, in equilibrium with solid Mn₃Sn₂ from the Materials Project. It would be 0.33 eV on Mn, 0.35 eV on Mn, 0.50 eV on Sn, 0.50 eV on Mn and 0.71 eV on Sn, in the growth that favours each. At saturation the heat on Mn is 0.32 eV, with chemical potentials, counted from the elements at 0 K, of −0.09 eV for Ag and 0.00 eV for Mn, in equilibrium with solid Mn₃Sn₂ from the Materials Project and solid Mn₂Ag from our own calculations. The higher that is, the less dissolves.", "Relaxing moves the nearest atoms: 8 Mn by between 0.01 Å inwards and 0.11 Å outwards; 4 Sn by 0.04 Å outwards on average. By the cell's stress and the host's bulk modulus, each atom of Ag would swell the crystal by 5.6 Å³, or 34% of a mean atom's volume. The Ag has next to no moment.", "The remaining notes are on the crystal's structure and ground state.", "The crystal lies 17 meV per atom above another structure of this formula, one built by analogy with a form of Ni₃Sn, in space group Pm-3m.", "A non-collinear magnetic order, of which none was calculated, is likely to be lower.", "In its magnetic order, a distortion strains the crystal by up to 0.4% and shifts atoms by up to 0.04 Å, which is averaged out in the structure that is given."]}, "run_times": {"this_property": ["Choice of a supercell: 2 s on 16 vCPUs (Intel Xeon).", "r²SCAN single point, 20 runs (spin-polarised): from 64 s (64 atoms, 16 k-points) to 8.3 min (64 atoms, 189 k-points) on 16 vCPUs, summing to 57 min.", "r²SCAN single point (64 atoms, 189 k-points, spin-polarised): 4.8 min on 32 vCPUs (AMD EPYC).", "r²SCAN relaxation in a fixed cell, 12 runs (64 atoms, 16 k-points, spin-polarised): from 92 s (4 steps) to 2.5 min (6 steps) on 16 vCPUs (AMD EPYC), summing to 24 min.", "Together these used 24 vCPU-hours.", "Its runs, timed or not, include those on the perfect crystal, but not any shared ones behind its elements' energies and its competing phases."]}}